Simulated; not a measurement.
{"formula": "CrMn2InN", "space_group": "P4/mmm", "property": "magnetic ground state among collinear orders", "method": {"name": "r²SCAN", "program": "dft", "known_error": "On metals of V to Ni other than oxides and halides in our tests, it told rightly whether a magnet has a net moment or is an antiferromagnet in 82 of 96, made strong magnets' net moments 14% too large on average, and gave moments to 13 of 22 that have no magnetic order. Its competing phases and elements may have used any of our builds. Put on one zero, their energies agreed within 0.13 meV per atom in nine of ten, but about one magnetic run in fifty ended in another state."}, "notes": ["The moments are spins alone, and a site's is that within a sphere whose radius is about 0.4 of its atom's shortest bond.", "Plain r²SCAN's moments in the antiferromagnetic metals that we tested were about right where the measured ones are large, but 1 to 2 μB too high where those are about 2 μB or less. Plain r²SCAN also gives moments, small or large, to many metals that have no magnetic order.", "r²SCAN's large moments on Mn made several metals' volumes over 5% too large in our tests."], "caution": "Some of these results are doubtful; see the notes after them.", "structure": {"cell": {"a": 4.082, "c": 4.048}, "sites": [["Cr", "1a", 0, 0, 0], ["Mn", "2e", 0, 0.5, 0.5], ["In", "1c", 0.5, 0.5, 0], ["N", "1b", 0, 0, 0.5]], "relaxed_in": "r²SCAN", "starting_structure": "a calculated one from the Alexandria database"}, "values": {"magnetic_order": "antiferromagnetic", "kind_of_order_is_decided_in_this_method": true, "net_moment_μB_per_formula_unit": 0.0, "site_moments_μB": {"Cr": [2.48, -2.48], "Mn": [3.2, -3.2], "In": [0.06, -0.06], "N": [0.05, -0.05]}, "list_of_orders": [{"order": "spins opposed in all of the Mn–Mn pairs at 2.88 Å, half of the Cr–Mn pairs at 2.91 Å, none of the bridged Mn–Mn pairs at 4.07 Å and all of the Cr–Cr pairs at 4.16 Å", "energy_meV_per_magnetic_atom": -86}, {"order": "the ground state's order (spins opposed in none of the Mn–Mn pairs at 2.88 Å, half of the Cr–Mn pairs at 2.91 Å, none of the bridged Mn–Mn pairs at 4.07 Å and all of the Cr–Cr pairs at 4.16 Å)", "energy_meV_per_magnetic_atom": -84}, {"order": "Cr opposed to Mn (spins opposed in none of the Mn–Mn pairs at 2.88 Å, all of the Cr–Mn pairs at 2.91 Å, none of the bridged Mn–Mn pairs at 4.07 Å and none of the Cr–Cr pairs at 4.16 Å)", "energy_meV_per_magnetic_atom": -78}, {"order": "spins opposed in half of the Mn–Mn pairs at 2.88 Å, half of the Cr–Mn pairs at 2.91 Å, all of the bridged Mn–Mn pairs at 4.07 Å and all of the Cr–Cr pairs at 4.16 Å", "energy_meV_per_magnetic_atom": -54}, {"order": "parallel spins", "energy_meV_per_magnetic_atom": 0}]}, "ground_state": {"method": "r²SCAN", "program": "dft", "energy_above_hull_meV_per_atom": 52}, "notes_on_the_results": {"notes": ["By their coarse meshes of k-points, the list's energies can be several meV off.", "Spins are opposed in half of the Cr–Mn pairs at 2.87 Å and in none of the Mn–Mn pairs at 2.89 Å. The spins form (001) layers 2.0 Å apart, two up and two down. The pairs that N bridges at over 140° are Cr–N–Cr at 4.05 Å (180°), all opposed; and Mn–N–Mn at 4.08 Å (180°), all parallel.", "This is the lowest state found from nine collinear starts. The list's distances and energies, per Cr or Mn atom, are from rougher runs with fewer k-points, on the structure relaxed from parallel spins. With the two compared states relaxed and with the full k-points, this state lies 101 meV per Cr or Mn atom below parallel spins. The order that is lowest in the list ends 8.2 meV per Cr or Mn atom above this one. The list leaves out further states, from −69 up.", "By our own fit to the orders' energies, the couplings compete. So a non-collinear order, which this search leaves out, may be lower.", "In its magnetic order, a distortion shifts atoms by up to 0.05 Å, which is averaged out in the structure that is given. Before that averaging, Cr has 2 N at 2.01 and 2.04 Å."]}}